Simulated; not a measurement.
{"formula": "Ca3MnCl8", "space_group": "R-3m", "property": "magnetic ground state among collinear orders", "method": {"name": "r²SCAN+U+rVV10 (U = 1.7 eV on Mn)", "program": "dft", "known_error": "On oxides and halides with a U in our tests, it told rightly whether a magnet has a net moment or is an antiferromagnet in 158 of 184, missed measured ordered moments by 0.3 μB on average, and gave an order to 10 of 11 that really have none. Its competing phases and elements may have used any of our builds. Put on one zero, their energies agreed within 0.13 meV per atom in nine of ten, but about one magnetic run in fifty ended in another state."}, "notes": ["The moments are spins alone, and a site's is that within a sphere whose radius is about 0.4 of its atom's shortest bond.", "In our tests on five chlorides and bromides, the gap in r²SCAN with a U was up to 1.5 eV too narrow."], "caution": "Some of these results are doubtful; see the notes after them.", "values": {"magnetic_order": "antiferromagnetic", "kind_of_order_is_decided_in_this_method": true, "net_moment_μB_per_formula_unit": 0.0, "site_moments_μB": {"Mn": [4.53, -4.53]}, "list_of_orders": [{"order": "the ground state's order (spins opposed in 2/3 of the Mn–Mn pairs at 7.34 Å)", "energy_meV_per_magnetic_atom": -0.6}, {"order": "spins opposed in all of the Mn–Mn pairs at 7.34 Å", "energy_meV_per_magnetic_atom": -0.5}, {"order": "spins opposed in 1/3 of the Mn–Mn pairs at 7.34 Å", "energy_meV_per_magnetic_atom": -0.4}, {"order": "parallel spins", "energy_meV_per_magnetic_atom": 0}]}, "structure": {"cell": {"a": 7.982, "c": 17.13}, "sites": [["Ca", "9d", 0.5, 0, 0.5], ["Mn", "3b", 0, 0, 0.5], ["Cl", "6c", 0, 0, 0.2486], ["Cl", "18h", 0.1574, 0.8426, 0.5809]], "relaxed_in": "r²SCAN+U+rVV10 (U = 1.7 eV on Mn)", "starting_structure": "a calculated one from the Alexandria database"}, "ground_state": {"method": "r²SCAN+U+rVV10", "program": "dft", "energy_above_hull_meV_per_atom": 34}, "notes_on_the_results": {"notes": ["By their coarse meshes of k-points, the list's energies can be several meV off.", "Spins are opposed in 2/3 of the Mn–Mn pairs at 7.34 Å and in 2/3 at 7.98 Å. The spins form alternating (012) layers, 5.4 Å apart. With its spins parallel, the net moment is 5.00 μB per formula unit, which counts the spin outside the spheres too. The spins lie 7.3 Å or more apart and hardly couple, so they would be paramagnetic at all but the lowest temperatures.", "This is the lowest state found from seven collinear starts. The list's distances and energies, per Mn, are from rougher runs with fewer k-points, on the structure relaxed from parallel spins. With the full k-points, and relaxed only where that promised a gain, this state lies 0.6 meV per Mn below parallel spins. Relaxing this order promised next to no gain, so its structure is the one to which the parallel start relaxed."]}}